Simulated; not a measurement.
{"material": "amorphous SiO₂/largely crystalline HfO₂ with an oxide layer of 50% Dy and 50% Li", "family": "dipole layers between amorphous silica and largely crystalline hafnia", "design": {"dopant": "Li", "codopant": "Dy", "share": 50}, "added_cations_1e14_per_cm2": {"Dy": 3.63, "Li": 3.63}, "method": "Learned potentials made this structure. NEP89 quenched the two films, and PET-MAD relaxed them, and then, with every mass set to 25 u, melted the middle of the stack at 5000 K, held it at 3200 K for 4.5 ps, cooled it to 1400 K in 9 ps and then to 100 K, and relaxed it. r²SCAN in our DFT code at 500 eV (PAW, Γ point, dipole correction) then relaxed it for up to 12 steps, towards 0.12 eV/Å. Atoms tagged 0 stayed where the potentials put them, and those tagged 2 moved as one body. The undoped stacks' and crystalline oxides' values were calculated beforehand in our DFT code, with the same PAW files. A threshold shift is the vacuum step of a blank, which is the same stack with a layer of HfO₂, less this stack's. The learned potential is poor for open 4f shells, so it melted Y in place of Dy, and only the DFT relaxation tells the two apart. There Dy is trivalent, with its 4f electrons held in the core, so their levels are left out of the gap.", "check_against_measurements": "This method missed its check: for six elements, differences between mean shifts were 0.32 V off, where 0.25 was allowed and predicting no change gives 0.44. That supports a large change's direction, and not its size. The other quantities are unchecked. Measured with Dy alone, in other stacks: about −0.25 V from a 1 nm cap, of which an unknown share reached the interface (Van Elshocht et al., Journal of Vacuum Science and Technology B 27, 209, 2009). No measured shift was compared for Li.", "limits": "There is no silicon channel, gate metal or fixed charge, and the layer was put at the interface by hand. The potentials have no explicit long-range electrostatics. PET-MAD's energies favour large dipoles more than r²SCAN's do, so it probably exaggerates differences between layers. The slab's free faces can set its gap. The melt's height is fixed by an assumed volume for each oxide, which the added thickness mostly repeats.", "note": "This is one small glass. Its step scatters from glass to glass by 0.6 to 1.2 V, depending on the layer, so only the mean of many is a prediction. A state's shares are as our DFT code divides it among the atoms, and another division would give other shares.", "caution": "Some of these results are doubtful; see the notes after them.", "zero_of_the_shifts": "The blank only adds HfO₂ to HfO₂, which should shift nothing, yet its vacuum step lies 0.26 ± 0.05 V from that of the stack with no layer, for an unknown cause. So the zero of these shifts is unsure by about that much, and those from the blank were mostly more negative than the measured ones.", "threshold_shift_of_all_cells_V": {"mean": -0.614, "standard_error": 0.071, "cells": 128, "mean_from_the_stack_with_no_layer": -0.349}, "r2SCAN": {"vacuum_step_hafnia_less_silica_eV": -1.95, "slab_gap_eV": 2.999, "highest_filled_state_shares": {"O": 0.96, "Si": 0.02, "Hf": 0.0, "Dy": 0.02, "Li": 0.0}, "lowest_empty_state_shares": {"O": 0.4, "Si": 0.0, "Hf": 0.6, "Dy": 0.0, "Li": 0.0}, "threshold_shift_V": 0.981, "largest_force_left_eV_per_angstrom": 0.116, "dopants": {"Dy": {"effective_coordination_number": 4.94, "oxygen_bond_angstrom": 2.253, "share_of_its_oxygens_on_Si": 0.65, "share_of_its_oxygens_on_Hf": 0.45}, "Li": {"effective_coordination_number": 3.42, "oxygen_bond_angstrom": 2.016, "share_of_its_oxygens_on_Si": 0.6, "share_of_its_oxygens_on_Hf": 0.4}}, "Si_O_Si_bridges": 41, "oxygens_on_one_Si": 14, "O_O_bonds": 0}, "structure_from_the_learned_potentials": {"cell_angstrom": [10.5, 10.5, 28.0], "elements": "O O O Si O O Si O O Si Si Si O O Si Si O Si O Si O Si Si Si O O Si O Si O O O Si Si O O Si O O Si O O Si O O O O O O O O O O Si O Si Si O O Si O O O O O O O O Si O O O O Hf Hf O O O O O O O O Hf Hf O O Hf O O O Hf O O O O Hf Hf O O O O Hf O Hf O O O Hf O Hf Hf O O O O O Hf Hf Hf O O O Hf Hf O O Hf O Hf O O O Hf O Hf O O O O Hf O Hf O O O Dy O Dy O Dy Dy O Li O Li O Li O Li", "tags": "0110111100111100010000100000110111010111101111010000110011100111100010102121122122212112121111111122221112222122121112211221221112222211211222111111111111111111", "positions_angstrom": [[9.99, 1.163, 5.244], [7.064, 0.924, 11.083], [2.097, 7.306, 11.681], [6.334, 0.602, 7.033], [10.268, 7.967, 9.142], [4.543, 7.05, 10.766], [7.034, 3.699, 11.678], [0.517, 9.26, 11.134], [8.33, 4.993, 7.736], [7.31, 4.896, 9.0], [0.492, 2.755, 9.213], [4.59, 8.396, 9.837], [8.568, 9.618, 10.308], [0.411, 4.55, 9.511], [10.016, 8.405, 7.624], [2.273, 7.023, 6.854], [2.165, 5.665, 5.956], [7.471, 6.681, 11.542], [5.89, 4.426, 8.32], [10.462, 2.546, 6.033], [2.137, 4.033, 8.025], [7.879, 7.685, 5.81], [3.334, 6.268, 11.524], [8.198, 4.75, 6.119], [9.816, 9.944, 7.123], [5.176, 10.099, 6.482], [4.969, 8.501, 6.703], [7.59, 0.715, 6.015], [9.684, 9.195, 14.387], [7.145, 6.306, 9.932], [8.616, 7.689, 7.248], [3.665, 5.35, 12.781], [10.102, 6.05, 14.371], [9.697, 8.47, 10.544], [2.608, 6.528, 8.379], [7.638, 3.82, 10.154], [9.007, 10.452, 5.798], [0.152, 4.259, 18.027], [2.798, 5.097, 10.468], [7.04, 10.264, 10.017], [2.929, 10.489, 14.811], [3.49, 7.952, 6.259], [2.116, 8.891, 11.29], [8.993, 7.298, 11.396], [9.838, 2.179, 10.156], [5.337, 9.905, 13.407], [8.546, 9.016, 5.047], [0.042, 10.275, 13.562], [6.987, 0.029, 8.398], [0.841, 7.789, 6.903], [8.214, 6.169, 5.276], [1.482, 3.083, 5.672], [3.085, 9.05, 9.965], [6.618, 8.937, 13.818], [6.249, 7.796, 5.966], [5.566, 3.624, 6.921], [1.887, 5.18, 9.117], [6.769, 7.668, 12.721], [1.898, 2.405, 9.971], [2.477, 4.132, 6.44], [10.492, 2.224, 7.615], [7.989, 2.799, 12.616], [3.71, 7.953, 14.209], [5.836, 9.248, 10.418], [5.515, 3.195, 11.747], [5.664, 2.043, 7.234], [4.088, 3.887, 6.293], [4.992, 8.235, 8.292], [3.707, 9.516, 13.817], [6.736, 4.058, 5.872], [7.232, 5.258, 12.311], [9.41, 3.754, 5.689], [3.555, 0.362, 20.94], [8.871, 0.392, 18.888], [2.143, 5.619, 21.424], [2.934, 4.605, 16.887], [10.383, 7.069, 17.814], [8.763, 2.12, 22.904], [8.765, 9.116, 22.905], [0.027, 2.281, 12.999], [1.028, 0.369, 21.139], [6.279, 3.87, 21.14], [0.706, 9.12, 22.951], [6.489, 5.38, 17.365], [10.059, 0.368, 22.531], [7.877, 3.806, 17.247], [10.071, 9.286, 18.835], [2.144, 9.119, 21.425], [2.439, 7.467, 17.169], [8.764, 5.62, 22.907], [1.969, 0.204, 17.415], [9.033, 3.624, 18.868], [7.553, 2.064, 19.272], [10.14, 9.312, 15.95], [7.953, 5.569, 19.256], [5.159, 0.633, 17.433], [3.582, 7.361, 18.854], [6.655, 2.06, 17.032], [8.807, 7.363, 20.947], [3.514, 9.117, 22.898], [8.807, 0.364, 20.948], [0.705, 2.12, 22.952], [0.959, 8.973, 17.417], [4.779, 8.887, 18.419], [1.215, 5.645, 17.247], [6.28, 0.371, 21.139], [3.554, 3.866, 20.941], [1.026, 3.869, 21.136], [4.807, 7.369, 22.526], [7.52, 9.15, 19.283], [7.395, 9.12, 21.432], [2.142, 2.12, 21.424], [7.77, 0.268, 17.191], [5.953, 2.119, 22.953], [2.344, 5.636, 19.263], [5.381, 3.522, 17.757], [10.11, 1.873, 18.735], [4.806, 0.368, 22.525], [10.059, 3.868, 22.53], [1.376, 1.334, 14.221], [2.899, 2.184, 19.1], [1.028, 7.368, 21.138], [6.28, 7.37, 21.141], [3.689, 4.035, 18.658], [4.807, 3.869, 22.525], [5.954, 5.618, 22.953], [7.271, 7.345, 17.471], [6.398, 9.253, 17.28], [8.815, 5.48, 15.22], [7.394, 2.12, 21.431], [3.512, 2.117, 22.895], [3.514, 5.62, 22.896], [0.707, 5.618, 22.951], [10.059, 7.368, 22.53], [9.87, 7.632, 13.988], [8.742, 7.472, 18.843], [3.556, 7.365, 20.94], [2.762, 2.45, 13.409], [2.354, 9.051, 19.321], [8.804, 3.867, 20.948], [7.394, 5.62, 21.433], [5.953, 9.121, 22.952], [3.506, 0.27, 18.62], [10.213, 4.986, 13.192], [2.852, 9.774, 12.401], [0.387, 2.256, 15.635], [9.157, 3.252, 14.566], [8.127, 9.637, 13.838], [3.547, 5.969, 14.904], [6.333, 8.634, 15.385], [9.252, 1.035, 11.817], [3.331, 3.1, 11.569], [7.132, 2.25, 15.215], [0.959, 2.046, 17.403], [5.618, 5.638, 15.648], [7.065, 5.845, 14.372], [1.031, 5.961, 15.26], [6.224, 1.498, 12.784], [4.948, 5.863, 18.649], [10.337, 3.835, 11.785]]}, "structure_after_r2SCAN": {"cell_angstrom": [10.5, 10.5, 28.0], "elements": "O O O Si O O Si O O Si Si Si O O Si Si O Si O Si O Si Si Si O O Si O Si O O O Si Si O O Si O O Si O O Si O O O O O O O O O O Si O Si Si O O Si O O O O O O O O Si O O O O Hf Hf O O O O O O O O Hf Hf O O Hf O O O Hf O O O O Hf Hf O O O O Hf O Hf O O O Hf O Hf Hf O O O O O Hf Hf Hf O O O Hf Hf O O Hf O Hf O O O Hf O Hf O O O O Hf O Hf O O O Dy O Dy O Dy Dy O Li O Li O Li O Li", "tags": "0110111100111100010000100000110111010111101111010000110011100111100010102121122122212112121111111122221112222122121112211221221112222211211222111111111111111111", "positions_angstrom": [[9.99, 1.163, 5.244], [7.11, 0.92, 11.101], [2.07, 7.32, 11.621], [6.334, 0.602, 7.033], [10.288, 7.958, 9.131], [4.52, 7.096, 10.735], [7.087, 3.688, 11.646], [0.483, 9.284, 11.101], [8.33, 4.993, 7.736], [7.31, 4.896, 9.0], [0.513, 2.748, 9.193], [4.547, 8.442, 9.809], [8.513, 9.55, 10.287], [0.405, 4.545, 9.506], [10.016, 8.405, 7.624], [2.273, 7.023, 6.854], [2.165, 5.665, 5.956], [7.498, 6.658, 11.467], [5.89, 4.426, 8.32], [10.462, 2.546, 6.033], [2.137, 4.033, 8.025], [7.879, 7.685, 5.81], [3.317, 6.293, 11.465], [8.198, 4.75, 6.119], [9.816, 9.944, 7.123], [5.176, 10.099, 6.482], [4.969, 8.501, 6.703], [7.59, 0.715, 6.015], [9.747, 9.163, 14.255], [7.126, 6.31, 9.886], [8.616, 7.689, 7.248], [3.687, 5.356, 12.698], [10.154, 6.036, 14.192], [9.682, 8.453, 10.519], [2.608, 6.528, 8.379], [7.67, 3.814, 10.122], [9.007, 10.452, 5.798], [0.268, 4.145, 17.856], [2.801, 5.1, 10.436], [7.016, 10.276, 10.019], [3.008, 10.508, 14.7], [3.49, 7.952, 6.259], [2.084, 8.906, 11.222], [9.027, 7.237, 11.338], [9.855, 2.169, 10.127], [5.388, 9.925, 13.312], [8.546, 9.016, 5.047], [0.111, 10.279, 13.505], [6.987, 0.029, 8.398], [0.841, 7.789, 6.903], [8.214, 6.169, 5.276], [1.482, 3.083, 5.672], [3.024, 9.06, 9.88], [6.662, 8.935, 13.666], [6.249, 7.796, 5.966], [5.566, 3.624, 6.921], [1.872, 5.182, 9.104], [6.78, 7.677, 12.58], [1.919, 2.398, 9.943], [2.477, 4.132, 6.44], [10.492, 2.224, 7.615], [8.115, 2.826, 12.522], [3.758, 7.969, 14.042], [5.74, 9.349, 10.408], [5.578, 3.174, 11.757], [5.664, 2.043, 7.234], [4.088, 3.887, 6.293], [4.992, 8.235, 8.292], [3.756, 9.536, 13.686], [6.736, 4.058, 5.872], [7.251, 5.255, 12.261], [9.41, 3.754, 5.689], [3.67, 0.224, 20.65], [8.995, 0.268, 18.598], [2.258, 5.48, 21.135], [3.043, 4.458, 16.632], [10.538, 6.936, 17.606], [8.879, 1.982, 22.615], [8.881, 8.978, 22.616], [0.094, 2.274, 12.919], [1.143, 0.231, 20.85], [6.394, 3.732, 20.85], [0.821, 8.982, 22.662], [6.637, 5.254, 17.093], [10.175, 0.23, 22.242], [8.023, 3.63, 16.894], [10.175, 9.146, 18.612], [2.259, 8.98, 21.136], [2.586, 7.312, 16.88], [8.88, 5.482, 22.617], [2.026, 0.088, 17.194], [9.114, 3.485, 18.579], [7.658, 1.924, 18.996], [10.168, 9.211, 15.83], [8.064, 5.42, 18.959], [5.24, 0.513, 17.19], [3.71, 7.222, 18.574], [6.715, 1.919, 16.719], [8.922, 7.225, 20.658], [3.629, 8.978, 22.608], [8.923, 0.226, 20.659], [0.82, 1.981, 22.663], [1.075, 8.826, 17.201], [4.878, 8.779, 18.201], [1.322, 5.489, 17.012], [6.395, 0.233, 20.85], [3.669, 3.728, 20.652], [1.141, 3.73, 20.847], [4.922, 7.23, 22.237], [7.629, 9.033, 19.006], [7.51, 8.982, 21.143], [2.257, 1.982, 21.135], [7.86, 0.163, 16.918], [6.068, 1.981, 22.664], [2.47, 5.509, 18.988], [5.522, 3.417, 17.497], [10.22, 1.752, 18.518], [4.922, 0.23, 22.236], [10.175, 3.73, 22.241], [1.438, 1.368, 14.129], [3.007, 2.062, 18.819], [1.144, 7.23, 20.849], [6.396, 7.232, 20.852], [3.824, 3.909, 18.378], [4.922, 3.73, 22.236], [6.069, 5.48, 22.664], [7.389, 7.232, 17.226], [6.502, 9.146, 17.088], [8.868, 5.511, 15.076], [7.509, 1.982, 21.142], [3.627, 1.979, 22.606], [3.629, 5.482, 22.607], [0.822, 5.479, 22.662], [10.174, 7.23, 22.241], [9.983, 7.622, 13.813], [8.868, 7.346, 18.564], [3.671, 7.226, 20.651], [2.829, 2.498, 13.356], [2.446, 8.894, 19.037], [8.92, 3.729, 20.659], [7.51, 5.481, 21.144], [6.069, 8.983, 22.663], [3.593, 0.141, 18.35], [10.217, 4.96, 13.03], [2.87, 9.8, 12.294], [0.451, 2.287, 15.545], [9.216, 3.268, 14.451], [8.192, 9.59, 13.705], [3.637, 5.988, 14.774], [6.386, 8.539, 15.209], [9.302, 0.998, 11.77], [3.4, 3.116, 11.511], [7.102, 2.091, 14.889], [1.112, 1.965, 17.273], [5.713, 5.593, 15.439], [7.134, 5.914, 14.183], [1.087, 5.892, 15.055], [6.326, 1.547, 12.91], [5.079, 5.744, 18.372], [10.306, 3.79, 11.63]]}, "notes_on_the_results": {"known_limit": "Where our DFT code holds a lanthanide's 4f shell in the core, it uses pslibrary's PAW files with an added f projector. That projector was set by agreement with VASP, so a repeat in VASP isn't wholly independent. "}, "run_times": ["melt and quench of 2 cells with the learned potential PET-MAD, 64 runs (160 atoms): 2,082 to 7,195 s each on 4 vCPUs (AMD EPYC, Intel Xeon).", "r²SCAN relaxation in our DFT code, 128 runs (160 atoms): 103 to 866 s each on 16 vCPUs (AMD EPYC, Intel Xeon).", "HSE06 single point in our DFT code, 4 runs (160 atoms): 633 to 886 s each on 16 vCPUs (AMD EPYC, Intel Xeon)."]}